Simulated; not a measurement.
{"formula": "BaHgSe2", "space_group": "Pmc2_1", "property": "point defect", "of": {"defect": "La on Hg's site", "site": ["Hg", "2b", 0.5, 0.1433, 0.5066]}, "method": {"name": "r²SCAN+rVV10 supercell at one k-point, searched from several starting structures in PBEsol, corrected for its size, and set against HSE06's band edges", "program": "VASP 6.6.1, with our DFT code for the band edges and the permittivity, and pydefect 0.10.1 for the correction"}, "notes": ["Charges from +1 to −1 were calculated, in a supercell of 64 atoms whose images lie 11.6 Å apart. There, at one mean-value k-point, away from Γ, VASP relaxed twelve defect structures with PBEsol, and then, with r²SCAN+rVV10, the best at each charge that the defect held. A relaxation stops, often at its first step in the second functional, once it is predicted to gain under 4 meV more in the first or 8 meV in the second, and that gain is counted. One that runs out of steps may have up to 50 meV left. The size correction (after Kumagai and Oba) uses a static permittivity of 13.6 to 16.4 by axis. Of two sites it is on the one that is lowest at a charge of +1, by 0.24 eV in PBEsol. Its other charges were started only there, and on another site its levels may differ.", "Where La has a partly filled d or f shell, its levels are less sure, since r²SCAN misplaces such a shell.", "This La has its usual valence at a charge of +1, so at −1 the last electrons may be trapped on the host's atoms beside it. Only the nearest neighbours are listed, so longer bonds may be left out.", "The remaining notes are on the crystal's structure and ground state.", "Without spin–orbit coupling, a narrow gap in r²SCAN+rVV10 of a compound of Sb, Te, Hg or Tl can be too wide as well as too narrow."], "caution": "Some of these results are doubtful; see the notes after them.", "values": {"host_band_gap_eV": 1.56, "stable_charges": [1], "further_charges_may_be_stable": true, "transition_levels": [], "formation_energy_with_fermi_level_at_valence_band_top_eV": {"+1": 0.15}, "formation_energy_with_fermi_level_in_mid_gap_eV": 0.93, "growth_for_these_energies": {"favours_the_defect": "most", "chemical_potentials_from_elements_at_0_K_eV": {"La": -4.98, "Hg": 0.0}, "in_equilibrium_with": ["elemental Hg", "solid Ba₂HgSe₃ (structure by analogy)", "solid BaLa₂Se₄ from the Materials Project"]}}, "structure": {"cell": {"a": 4.374, "b": 14.906, "c": 7.608}, "sites": [["Ba", "2a", 0, 0.1012, 0], ["Ba", "2a", 0, 0.3916, 0.3201], ["Hg", "2b", 0.5, 0.1433, 0.5066], ["Hg", "2b", 0.5, 0.3515, 0.8395], ["Se", "2a", 0, 0.2263, 0.621], ["Se", "2b", 0.5, 0.0164, 0.2755], ["Se", "2b", 0.5, 0.2603, 0.1116], ["Se", "2b", 0.5, 0.4701, 0.6113]], "relaxed_in": "r²SCAN+rVV10", "starting_structure": "a measured one from the Crystallography Open Database"}, "ground_state": {"method": "r²SCAN+rVV10", "program": "our DFT code", "energy_above_hull_meV_per_atom": 0, "magnetic_order": "none"}, "notes_on_the_results": {"notes": ["Aligned by the mean electrostatic potential, HSE06's valence-band top lies 0.25 eV below r²SCAN+rVV10's, and its conduction-band bottom 0.16 eV above r²SCAN+rVV10's, whose gap is 1.15 eV with the supercell's settings. These values leave out spin–orbit coupling, which narrows the ground state's gap by 0.08 eV. Unless it is said below, a deep level stays put while those edges move, so its depth changes by that edge's shift.", "At a charge of +1, it has 5 Se at 2.81 to 3.14 Å, where Hg had 4 Se at 2.58 to 3.14 Å. At a charge of −1, it has 5 Se at 2.87 to 3.00 Å, where Hg had 4 Se at 2.58 to 3.14 Å, and one Se atom has moved 0.7 Å towards the defect's site.", "At a charge of −1, but for the move of the conduction-band bottom to HSE06's, electrons are bound hardly more deeply than in the perfect crystal, if at all, and may lie on the host. So that charge isn't counted. Whether a charge more negative than +1 is stable isn't known, since that turns on an energy that this method can't give.", "These numbers aren't settled, and are only for information. With the Fermi level at the valence-band top, the formation energy came out at 3.02 eV at a charge of −1. Counted from the valence-band top, the runs put the level (+1/−1) at 1.43 eV."], "on_the_method": {"known_error": "Twenty donors' levels were 0.15 eV from measured ones on average, but the seven deeper than 0.1 eV were 0.4 off and the worst 1.4; formation energies were 0.5 eV off for Schottky and Frenkel pairs, nearly all in halides, and a like calculation of neutral oxygen vacancies was 0.8 eV off."}}, "run_times": {"this_property": ["Our DFT code, r²SCAN single point, 2 runs (16 atoms): 19 s (24 k-points) and 53 s (80 k-points) on 4 vCPUs (AMD EPYC).", "Our DFT code, r²SCAN single point with band energies (16 atoms, 24 k-points, bands at 44 k-points): 22 s on 16 vCPUs (Intel Xeon).", "Our DFT code, r²SCAN single point with band energies, 2 runs (16 atoms, 24 k-points): 22 s (bands at 7 k-points) and 26 s (bands at 8 k-points) on 4 vCPUs (AMD EPYC).", "Our DFT code, HSE06 single point with band energies (16 atoms, 30 k-points, bands at 2 k-points): 3.6 min on 32 vCPUs (Intel Xeon).", "Our DFT code, r²SCAN single point with band energies (16 atoms, 40 k-points, bands at 4 k-points): 28 s on 4 vCPUs (AMD EPYC).", "Our DFT code, r²SCAN DFPT Γ-point phonons, permittivity and Born charges with their ground state (16 atoms, 60 k-points, 180-point k-mesh for the density and further k-points of its own for the field's response): 4.5 min on 16 vCPUs (AMD EPYC).", "pydefect, finite-size charge corrections, 12 runs: 2 to 3 s each on 4 vCPUs (AMD EPYC), summing to 26 s.", "Its runs, timed or not, include those on the perfect crystal, and any on an element, but not those behind its hull of competing phases."]}}